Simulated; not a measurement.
{"formula": "Cs2PbAs2S6", "space_group": "P-3m1", "property": "optical response and colour of a metal", "method": {"name": "r²SCAN+rVV10", "program": "dft", "known_error": "In our tests on 21 metals, its reflectance near 633 nm missed the measured one by 4 percentage points in the median, but by 19 to 28 in copper, TiN and AuAl₂, and in an earlier test by 38 in VN."}, "notes": ["The spectrum is that of independent particles, without local fields or spin–orbit coupling. The free electrons' damping isn't calculated, but taken as 0.1 eV. The transitions between bands are smeared by 0.1 eV, and their lifetimes, which would smooth peaks and dips, are left out.", "A reflectance is a flat surface's at normal incidence, and the colour is that of its mirror reflection in daylight. They and ε are means over polarisations. The film is free-standing and has that mean ε, and the sunlight is AM1.5G. The sphere is far smaller than the wavelength, and a value for a range is a mean over photon energy. The dip is the lowest clear local minimum from 390 to 750 nm, and its place is only rough."], "caution": "Some of these results are doubtful; see the notes after them.", "structure": {"cell": {"a": 6.909, "c": 7.832}, "sites": [["Cs", "2d", "1/3", "2/3", 0.3827], ["Pb", "1a", 0, 0, 0], ["As", "2d", "1/3", "2/3", 0.9155], ["S", "6i", 0.1706, 0.8294, 0.7747]], "relaxed_in": "r²SCAN+rVV10", "starting_structure": "a guess, made by putting other elements into a structure that a learned potential had relaxed, and scaling its cell"}, "values": {"unscreened_plasma_energy_of_free_electrons_eV": null, "polarisation_of_plasmon_and_onset": "none, as they are those of the mean ε", "lowest_plasmon_eV": null, "interband_onset_eV": 0.77, "reflectance_percent": {"450 nm": 18, "550 nm": 16, "633 nm": 23, "650 nm": 24}, "permittivity_at_633_nm": {"ε1": 4.7, "ε2": 4.3}, "dip_in_reflectance": {"wavelength_nm": 470, "reflectance_percent": 16}, "interband_ε2": {"0.5 eV": 0.07, "0.75 eV": 0.88, "1 eV": 3.0, "1.25 eV": 3.9, "1.5 eV": 4.6, "2 eV": 4.1, "3 eV": 2.3, "5 eV": 5.2}, "colour_CIELAB": {"L*": 50, "a*": 6, "b*": 1, "C*": 6}, "sunlight_absorbed_by_an_opaque_piece_percent": 77, "daylight_through_a_10_nm_film_percent": 74, "width_of_hyperbolic_range_eV": 0.0, "absorption_of_a_small_sphere_in_water_um2_per_um3": {"400 to 700 nm": 7.6, "700 to 1350 nm": 4.0}, "mean_interband_ε2_from_800_to_2500_nm": 2.6}, "ground_state": {"method": "r²SCAN+rVV10", "program": "dft", "energy_above_hull_meV_per_atom": 68, "magnetic_order": "none"}, "notes_on_the_results": {"notes": ["In this method it is a semimetal, whose few free carriers depend on how the Fermi level is smeared. Their plasma energy comes out about 0.4 eV (0.5 across c and 0.2 along c), which is too rough to count as a value, and the plasmon gets none either.", "Up to 8 eV, the mean ε₂ of the transitions between bands has local peaks of 4.9 at 1.6 eV, 4.5 at 3.3 eV and 9.8 at 6.6 eV. It first reaches 1 at 0.77 eV.", "At 633 nm, depending on the polarisation, it reflects 26% across c and 16% along c, a contrast of 10 points.", "Between 0.5 and 5 eV, a small sphere of it in water absorbs with its most prominent peak at 2.12 eV, where its cross-section for each volume is 11 μm² per μm³ and ε is 3.3 + 4.4i for the polarisation that absorbs most. By 5 eV that cross-section has risen further, to 28. The sphere's plasmon needs ε₁ near −3.5 and a small ε₂.", "From 6.65 eV to 6.90 eV, ε₁ is negative for one polarisation and positive for another, and that is the widest of several such stretches. But to count as hyperbolic it has to be larger in size than ε₂ in both, and no such range is 0.05 eV wide. Within that stretch it comes nearest at 6.76 eV, where ε is 1.2 + 7.0i across c and −1.3 + 8.2i along c.", "The remaining notes are on the crystal's structure and ground state.", "The crystal's relaxation began in space group P-3 with 11 atoms in the primitive cell, and ended within 0.03 Å of the higher symmetry of space group P-3m1.", "The ground state's bands, in r²SCAN+rVV10, touch or overlap only slightly, and that functional can close a real gap."]}, "run_times": {"this_property": ["r²SCAN+rVV10 single point with independent-particle optics (11 atoms, 243 k-points, 137 bands, k·p interpolation between the k-points): 47 s on 16 vCPUs (Intel Xeon)."]}}